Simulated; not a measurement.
{"formula": "Cu2CdSiTe4", "space_group": "I-42m", "property": "point defect", "of": {"defect": "Cd on Cu's site"}, "method": {"name": "HSE06 supercell at one k-point, with the atoms held where r²SCAN+rVV10 left them after a search in PBEsol, and corrected for its size", "program": "VASP 6.6.1, with our DFT code for the band gap and the permittivities, and pydefect 0.10.1 for the correction", "known_error": "This sort of defect wasn't checked systematically, but donors' levels deeper than 0.1 eV were 0.3 eV from measured ones on average, and anion vacancies' 0.5 eV."}, "notes": ["Charges from +1 to −1 were calculated, in a supercell of 48 atoms whose images lie 11.3 Å apart. There, at one mean-value k-point, away from Γ, VASP relaxed six defect structures with PBEsol, and then, with r²SCAN+rVV10, the best at each charge that the defect held. A relaxation stops, often at its first step in the second functional, once it is predicted to gain under 4 meV more in the first or 8 meV in the second, and that gain is counted. One that runs out of steps may have up to 50 meV left. The size correction (after Kumagai and Oba) uses a static permittivity of 12.4 to 12.6 by axis.", "Only the nearest neighbours are listed, so longer bonds may be left out.", "A shallow level's depth isn't the hybrid's own, since the model takes its mass and permittivity from the study in r²SCAN.", "The remaining notes are on the crystal's structure and ground state.", "r²SCAN+rVV10 puts Cu's and Ag's filled d levels too high, so such a compound's gap is typically 0.6 to 1.1 eV too narrow, and can close.", "With spin–orbit coupling a gap in r²SCAN+rVV10 is usually too narrow, so it needn't be nearer the real one than the gap without."], "caution": "Some of these results are doubtful; see the notes after them.", "values": {"host_band_gap_eV": 1.29, "stable_charges": [1, 0], "transition_levels": [{"charges": "+1/0", "above_valence_band_eV": 1.27, "below_conduction_band_eV": 0.02, "kind": "shallow donor"}]}, "structure": {"cell": {"a": 6.116, "c": 11.785}, "sites": [["Cu", "4d", 0, 0.5, 0.25], ["Cd", "2a", 0, 0, 0], ["Si", "2b", 0, 0, 0.5], ["Te", "8i", 0.2299, 0.2299, 0.3652]], "relaxed_in": "r²SCAN+rVV10", "starting_structure": "a calculated one from the Materials Project"}, "ground_state": {"method": "r²SCAN+rVV10", "program": "our DFT code", "energy_above_hull_meV_per_atom": 8, "magnetic_order": "none"}, "notes_on_the_results": {"notes": ["VASP then ran HSE06 on two of the defect's structures and on the perfect cell, with the atoms held. Those are the states that were stable in r²SCAN or might become so, and the hybrid hasn't tested any other charge. The valence-band top is the perfect cell's highest level, moved by r²SCAN's step from its k-point to the true top, and the gap of 1.3 eV is HSE06's by our DFT code. These values leave out spin–orbit coupling, which narrows the ground state's gap by 0.17 eV.", "As the Fermi level rises through the gap, the defect's charge goes from +1 to 0. (+1/0) is shallow: no deeper state of its electron was found, and a hydrogen-like model with a calculated band mass of 0.23 free-electron masses binds it by roughly 0.02 eV. No negative state was found to be stable in the gap.", "Counting from the valence-band top, the study from r²SCAN+rVV10's energies, in the same gap, has (+1/0) shallow, about 0.02 eV from the conduction-band bottom by a hydrogen-like model.", "At a charge of +1, it has 4 Te at 2.79 Å, where Cu had 4 Te at 2.56 Å.", "At a charge of −1 the extra electrons spread widely from each of the search's usual starting structures that settled in PBEsol, whose conduction band lies too low. So two distorted starting structures were relaxed again at a k-point where that band lies 0.17 eV higher. None gave a settled structure with those electrons localised in the gap. A DX centre isn't ruled out."]}, "run_times": {"this_property": ["Our DFT code, r²SCAN single point, 2 runs (8 atoms): 11 s (75 k-points) and 17 s (200 k-points) on 4 vCPUs (Intel Xeon).", "Our DFT code, r²SCAN single point with band energies, 3 runs (8 atoms, 5×5×5 k-mesh): from 7 s (bands at 4 k-points) to 17 s (bands at 70 k-points) on 4 vCPUs (AMD EPYC), summing to 32 s.", "Our DFT code, HSE06 single point with band energies (8 atoms, 75 k-points, bands at 3 k-points): 75 s on 16 vCPUs (Intel Xeon).", "Our DFT code, r²SCAN DFPT Γ-point phonons, permittivity and Born charges with their ground state (8 atoms, 200 k-points, further k-points of its own for the field's response): 4.3 min on 4 vCPUs (Intel Xeon 6975P-C).", "pydefect, finite-size charge corrections, 8 runs: 2 to 3 s each on 4 vCPUs, summing to 18 s.", "Its runs, timed or not, include those on the perfect crystal, and the semilocal search for the defect's structures."]}}